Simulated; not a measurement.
{"material": "amorphous Zr₆₅N₃₅", "nominal_atomic_percent": {"N": 35.0, "Zr": 65.0}, "how_its_cells_were_made": "The learned potential PET-MAD-S 1.6 cooled 6 melts of about 99 atoms (starting temperature 3600 to 3900 K) at 250 to 760 K/ps, with its pressure corrected to DFT's, to 45% of their starting temperature, and then to 300 K in a few ps. VASP, in r²SCAN at one k-point, without spin, then relaxed each glass's atoms and volume at 0 K. Springs keep nitrogen atoms from pairing while a cell is hot, so a real melt might lose that nitrogen as gas. So fast a quench leaves more disorder than a real glass has, and the composition may really crystallise or unmix.", "remarks": ["Some of these results are doubtful; see the notes after them."], "cells": 5, "density": {"method": "The volume that VASP's r²SCAN gave after the learned potential's quench.", "known_error": "Against 31 measured amorphous metals it was 3% high on average, and its root-mean-square error in a change was 9%.", "g_per_cm3": 6.42}, "resistivity": {"method": "Calculated by the Kubo–Greenwood formula, in r²SCAN without spin, by our plane-wave PAW DFT code, at 500 eV on a shifted 3×3×3 mesh. The formula's delta function is broadened to a half-width of 0.1 eV at 1/e of its height. The cells' conductivities are averaged over the axes and then over the cells. The structure is VASP's relaxed one, with no thermal motion, so the temperature enters only by the Fermi function. Spin–orbit coupling, localisation beyond the cell, and a real sample's impurities, voids and surfaces are left out.", "known_error": "It narrowly missed our bar on 93 measured amorphous metals with under 40% of Mn, Fe and Co. It was about 10% low on average, and the root-mean-square error of the logarithm was 26% (32% among films), against 53% for one constant. By a split made afterwards, the 71 that are based on transition metals give 21% against 28%, with 83% of clearly different pairs in the right order, where our bar is 85%. All ten that measure over 300 µΩ cm came out at 0.4 to 0.7 of that. Only one of the 93 held nitrogen, and none was a boride or phosphide of an early transition metal.", "numerical_tests": "In tests on other cells, a 4×4×4 mesh moved seven resistivities by −2 to +7%. In PBEsol, 200 atoms moved three glasses' by about 1%, and raised a better conductor's by 19%. Our own sum on VASP's matrix elements agreed within 3% in three cells, in r²SCAN and PBEsol.", "cautions": ["Some of these results are doubtful; see the notes after them."], "at_300_k_microohm_cm": 258.0, "its_standard_error_over_the_cells": 6.0, "by_cell_microohm_cm": {"1": 249.0, "2": 247.0, "3": 261.0, "4": 282.0, "5": 253.0}, "at_other_broadenings_microohm_cm": {"0.05 eV": 265.0, "0.2 eV": 247.0, "0.4 eV": 232.0}, "notes_on_the_results": {"cautions": ["In cells 1, 2, 3 and 5, Bragg reflections are stronger than in most of our glasses, and such partial order can lower the resistivity.", "In cells 3, 4 and 5, the program found no broadening at which the conductivity is level at 300 K.", "The ten checked alloys that were calculated at over 200 µΩ cm came out at 0.5 to 1.4 of their measured values, and mostly too low."]}}, "thermal_conductivity": {"method": "The electrons' part is from the same Kubo–Greenwood sums, in r²SCAN without spin, by our plane-wave PAW DFT code. The vibrations' part is by the harmonic theory of Allen and Feldman, in r²SCAN without spin, by our plane-wave PAW DFT code. That relaxed the atoms of cells 1 and 2 again, and found the force constants by perturbation theory, at 500 eV and Γ with the levels smeared by 0.2 eV. They were interpolated to 4×4×4 wavevectors, and the theory's delta function was given a standard deviation of 0.68 to 0.72 meV. The structure is frozen at every temperature. Anharmonicity and the long free paths of sound waves are left out.", "known_error": "It failed our check on 17 totals from laboratories, with a root-mean-square error of the logarithm of 44%, against 42% for a guess from one resistivity for all. Without one paper's three Fe–Sn films, whose values are indirect, those are 27 and 39%. By a split made afterwards, the seven non-magnetic ones, all bulk glasses of Zr or Pd, give 9 and 15%, but are too few to judge by. The electrons' part has the resistivity's error. In five non-magnetic glasses the vibrations' part was 0.4 to 0.8 of what the measured total leaves after the Wiedemann–Franz law. Only room temperature was compared.", "cautions": ["Some of these results are doubtful; see the notes after them."], "total_at_300_k_w_per_m_k": 3.41, "electrons_part_at_300_k_w_per_m_k": 2.83, "their_lorenz_number_v2_per_k2": 2.43e-08, "vibrations_part_at_300_k_w_per_m_k": 0.58, "total_by_temperature_w_per_m_k": {"100 K": 1.37, "150 K": 1.93, "200 K": 2.43, "250 K": 2.92, "300 K": 3.41, "400 K": 4.37, "500 K": 5.37, "600 K": 6.39}, "notes_on_the_results": {"cautions": ["In cells 1 and 2, some interpolated modes away from Γ are imaginary, and are left out."]}}, "thermopower": {"method": "The same Kubo–Greenwood sums, in r²SCAN without spin, by our plane-wave PAW DFT code.", "known_error": "It isn't converged in the mesh or the broadening, and halving or doubling that flipped its sign in about a third of 270 alloys. In three papers' nine glasses, eight of them based on Ca or Ga, its sign was right, and its root-mean-square error was 4 µV/K, against 6 for guessing zero. It didn't follow their changes with composition.", "at_300_k_microvolt_per_k": -0.8, "its_standard_error_over_the_cells": 2.0, "at_other_broadenings_microvolt_per_k": {"0.05 eV": -0.6, "0.2 eV": 0.7}}, "density_of_states": {"method": "Our sums over the same levels, in r²SCAN without spin, by our plane-wave PAW DFT code, each broadened by exp(−x²/s²) with s = 0.15 eV, and counting both spins.", "known_error": "It wasn't checked against measurements. A measured Sommerfeld coefficient is larger than the bare one, by the electrons' coupling to vibrations and spins.", "at_the_fermi_level_per_ev_and_atom": 0.55, "bare_sommerfeld_coefficient_mj_per_k2_and_mole_of_atoms": 1.3, "by_depth_below_the_fermi_level_per_ev_and_atom": {"0.5 eV": 0.7, "1 eV": 0.74, "1.5 eV": 0.69, "2 eV": 0.43, "2.5 eV": 0.17, "3 eV": 0.11, "3.5 eV": 0.37, "4 eV": 0.69, "4.5 eV": 0.93, "5 eV": 0.9, "5.5 eV": 0.72, "6 eV": 0.52, "6.5 eV": 0.06, "7 eV": 0.0, "7.5 eV": 0.0, "8 eV": 0.0}}, "thermodynamics": {"method": "Our harmonic sums over the modes of cells 1 and 2, in r²SCAN without spin, by our plane-wave PAW DFT code, at constant volume and with no part for electrons or spins.", "known_error": "They weren't checked against measurements. They leave out anharmonicity, expansion, the glass transition and the configurational entropy.", "heat_capacity_j_per_g_k": {"100 K": 0.174, "150 K": 0.241, "200 K": 0.284, "250 K": 0.312, "300 K": 0.331, "400 K": 0.354, "500 K": 0.365, "600 K": 0.372}, "vibrational_entropy_at_300_k_j_per_k_and_mole_of_atoms": 25.8, "zero_point_energy_mev_per_atom": 49.5}, "notes_on_the_results": {"remarks": ["5 of the 6 melts showed Bragg peaks at first, and ended amorphous only when cooled again, faster.", "1 of the 6 melts ended with crystallites or stacked layers, and is left out."]}, "run_times": ["r²SCAN ground state and Kubo–Greenwood sums in our DFT code, 5 runs (97 to 102 atoms): 157 to 204 s each on 16 vCPUs (AMD EPYC).", "r²SCAN relaxation, perturbation theory and Allen–Feldman sums in our DFT code, 2 runs (97 to 102 atoms): 572 to 693 s each on 16 vCPUs (AMD EPYC)."]}